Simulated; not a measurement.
{"formula": "AgZnGaF6", "space_group": "P-31c", "property": "refractive index and optical absorption", "method": {"name": "r²SCAN by independent particles, moved to HSE06's gap, without excitons, local fields, phonons or spin–orbit coupling", "program": "dft", "known_error": "In our tests on 54 crystals with direct gaps over 1.2 eV, it missed the refractive index measured below the gap by 3% on average, while Abbe numbers were about a quarter too high, and absorption near the edge was often only half the measured."}, "notes": ["The onsets rest on HSE06's gap, which is too narrow in such halides, and leave out excitons, which lower a real edge and so take back part of that error. In our tests on five, that gap lay from 1.5 eV under the measured edge of absorption to 0.3 above it.", "The remaining notes are on the crystal's structure and ground state.", "r²SCAN puts Cu's and Ag's filled d levels too high, so such a compound's gap is typically 1 to 2 eV too narrow, and can close."], "caution": "Some of these results are doubtful; see the notes after them.", "values": {"refractive_index_at_long_wavelengths": 1.5, "electronic_permittivity": 2.25, "refractive_index_at_589_nm": 1.51, "refractive_index_at_589_nm_by_polarisation": {"across c": 1.51, "along c": 1.5}, "birefringence_at_long_wavelengths": 0.011, "birefringence_at_589_nm": 0.011, "abbe_number": 68, "onset_of_direct_absorption_at_1_per_μm_eV": 4.81, "onset_above_band_gap_eV": 0.69, "onset_of_direct_absorption_at_10_per_μm_eV": 7.63, "direct_absorption_at_589_nm_per_μm": 0, "efficiency_of_an_ideal_solar_cell_0.5_μm_thick_by_direct_absorption_percent": 0.0}, "structure": {"cell": {"a": 5.252, "c": 10.24}, "sites": [["Ag", "2b", 0, 0, 0], ["Zn", "2c", "1/3", "2/3", 0.25], ["Ga", "2d", "2/3", "1/3", 0.25], ["F", "12i", 0.019, 0.3823, 0.6467]], "relaxed_in": "r²SCAN", "starting_structure": "a calculated one from the Alexandria database"}, "ground_state": {"method": "r²SCAN", "program": "dft", "energy_above_hull_meV_per_atom": 20, "magnetic_order": "none"}, "notes_on_the_results": {"notes": ["Every transition is moved up by 1.59 eV, which makes the least direct gap 4.12 eV, as in HSE06. That is also its band gap.", "The transition across r²SCAN's least direct gap, at Γ, is forbidden or nearly so: its Kane energy 2|p|²/m is under 0.01 eV. No transition at that point up to 3.0 eV higher has a mean Kane energy of 1 eV.", "Direct absorption that is under 1 per μm, but can still matter in a thick piece, begins at the least direct gap of 4.12 eV.", "The polarisations' onsets lie close together: their spread, from where one reaches 1 per μm to where all do, is 0.02 eV.", "Spin–orbit coupling, which is left out, narrows the band gap by 0.08 eV, and may move the onsets by as much."]}, "run_times": {"this_property": ["HSE06 single point with band energies (18 atoms, 48 k-points, bands at 4 k-points): 34 s on 16 vCPUs (AMD EPYC).", "r²SCAN single point with independent-particle optics, 2 runs (18 atoms, 75 k-points): 16 s (1 k-point for the optics, 29 empty bands) and 4.6 min (54 empty bands) on 4 vCPUs (AMD EPYC).", "Together these used 28 vCPU-minutes."]}}